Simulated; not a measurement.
{"formula": "KScSiS4", "space_group": "P2_1", "property": "effective masses", "method": {"name": "r²SCAN without spin–orbit coupling or phonons, as the bare bands' conductivity masses, averaged over each edge's carriers at 300 K", "program": "The DFT code and BoltzTraP2 26.3.1", "known_error": "In our tests against HSE06 with spin–orbit coupling, r²SCAN's mean masses were 8% off for the electrons of 12 semiconductors and 13% off for the holes of nine, which were mostly too light."}, "notes": ["A carrier's mass is the harmonic mean over directions.", "The distance to the next band is the least at one k-point, among the states within 0.1 eV of the edge.", "Coordinates of k are in the reciprocal axes of the conventional cell.", "The remaining notes are on the crystal's structure and ground state.", "The gap in r²SCAN is typically 20 to 30% too narrow, by our tests."], "caution": "Some of these results are doubtful; see the notes after them.", "structure": {"cell": {"a": 6.176, "b": 6.502, "c": 8.534, "beta": 107.76}, "sites": [["K", "2a", 0.2395, 0, 0.4382], ["Sc", "2a", 0.2695, 0.9819, 0.9518], ["Si", "2a", 0.2764, 0.5179, 0.1667], ["S", "2a", 0.0589, 0.5787, 0.9281], ["S", "2a", 0.0733, 0.5149, 0.3235], ["S", "2a", 0.4751, 0.2535, 0.7896], ["S", "2a", 0.4865, 0.253, 0.1901]], "relaxed_in": "r²SCAN", "starting_structure": "a calculated one from the Open Quantum Materials Database"}, "values": {"electron_mass_mₑ": 2.5, "electron_masses_by_direction_mₑ": {"along b": 1.3, "at 6° from a": 2.7, "at 6° from the normal to the ab plane": 22}, "electron_density_of_states_mass_mₑ": 3.7, "effective_density_of_conduction_states_at_300_K_per_cm3": 1.8e+20, "conduction_bottom_at": "zone-boundary point k = (0.5, 0, −0.5)", "distance_to_the_next_conduction_band_eV": 0.18, "hole_mass_mₑ": 2.2, "hole_masses_by_direction_mₑ": {"along b": 1.2, "at 9° from [10−1]": 2.5, "at 10° from [101]": 7.5}, "hole_density_of_states_mass_mₑ": 3.9, "effective_density_of_valence_states_at_300_K_per_cm3": 1.9e+20, "valence_top_at": "near k = (0.33, 0, −0.6)", "distance_to_the_next_valence_band_eV": 0.0}, "ground_state": {"method": "r²SCAN", "program": "dft", "energy_above_hull_meV_per_atom": 21, "magnetic_order": "none"}, "notes_on_the_results": {"notes": ["HSE06 puts the conduction bottom near k = (0.44, 0, −0.21), so the electrons' masses may differ from these."]}, "run_times": {"this_property": ["r²SCAN single point with band energies, 5 runs (14 atoms, 30 k-points): from 11 s (bands at 55 k-points) to 40 s (bands at 320 k-points) on 16 vCPUs (Intel Xeon), summing to 2.4 min.", "r²SCAN single point with band energies, 2 runs (14 atoms, 30 k-points): 12 s (bands at 2 k-points) and 37 s (bands at 36 k-points) on 4 vCPUs (Intel Xeon).", "BoltzTraP2, band interpolation and Boltzmann transport (14 atoms, 8 bands, 587 irreducible k-points): 20 s on 4 vCPUs (AMD EPYC).", "Together these used 42 vCPU-minutes."]}}